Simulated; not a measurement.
{"formula": "EuAl2S4", "space_group": "Cccm", "property": "magnetocrystalline anisotropy and orbital moments", "method": {"name": "r²SCAN with spin–orbit coupling, in the projected form, by second variation, and then self-consistently", "program": "dft", "known_error": "On insulators of Gd and Eu in our tests, the results that passed our checks missed the measured anisotropy by up to 0.4 meV for each such atom. r²SCAN has no unique form for spins that can tilt. On 60 random magnets with small cells, in the DFT code but with older PAW data and coarser k-meshes, the spin–orbit part in its multicollinear form, which we trust less, differed from the projected form's by a median of 21%, and had the other sign for 6."}, "notes": ["These values belong to the calculated collinear order, which may well not be the real one, and another order would have others.", "A half-filled f shell has next to no orbital moment, so its own anisotropy is small. In our tests on gadolinium and on compounds of it and of europium, the results that passed our checks missed the measured anisotropy by up to 0.4 meV for each such atom in insulators, in r²SCAN, and by up to 1.8 in metals, in PBEsol. Semilocal functionals put europium's filled f levels too high, so where they come near the Fermi level the miss can be larger. In our tests on its compounds they mostly came so near that no result passed them.", "The anisotropy is for 0 K, and includes the dipolar energy. We haven't tested the orbital moments against measurements.", "The remaining notes are on the crystal's structure and ground state.", "r²SCAN can make the volume of a compound of divalent Eu 5% too small.", "r²SCAN puts europium's filled 4f states too high, so the real gap may be much wider than r²SCAN's.", "r²SCAN can choose the wrong magnetic order, or give one to a crystal that really has none."], "caution": "Some of these results are doubtful; see the notes after them.", "values": {"anisotropy_constant_MJ_per_m3": 0.39, "anisotropy_energy_meV_per_magnetic_atom": 0.4, "easy_axis": "a", "hard_axis": "c", "direction_is_clear_of_the_known_error": false, "spin_magnetisation_T": 0.5, "orbital_moments_μB": {"spins along a": {"Eu": -0.01}, "spins along b": {"Eu": -0.004}}}, "structure": {"cell": {"a": 5.941, "b": 10.419, "c": 10.451}, "sites": [["Eu", "4a", 0, 0, 0.25], ["Al", "8l", 0.0011, 0.2611, 0], ["S", "8k", 0.25, 0.25, 0.1635], ["S", "8l", 0.2332, 0.9129, 0]], "relaxed_in": "r²SCAN", "starting_structure": "a calculated one from the Materials Project"}, "ground_state": {"method": "r²SCAN", "program": "dft", "energy_above_hull_meV_per_atom": 0, "magnetic_order": "ferromagnetic", "kind_of_order_is_decided_in_this_method": false}, "notes_on_the_results": {"notes": ["Spin–orbit coupling is added to the collinear state by second variation, and then self-consistently. In r²SCAN the spin moments within atomic spheres are Eu 6.90 μB. Without spin–orbit coupling, and on a rough k-mesh, the gap is about 1.2 eV. With the coupling, the narrowest in the self-consistent runs is 0.87 eV.", "The easiest direction comes out as a. Spins along b cost 0.399 meV per magnetic atom more, and along c, the hardest, 0.447. The barrier between the first two is K = 0.395 MJ/m³. K is less than semilocal functionals can miss by for half-filled f shells, so which direction is easier isn't settled.", "In meV per magnetic atom, the energy along b less that along a is made of +0.383 from spin–orbit coupling in second variation, +0.016 from making it self-consistent and +0.000 from the dipolar fields between the atoms (without a sample's shape). Half the change in each element's spin–orbit energy is Eu +0.391, Al +0.000, S +0.000. That splits what two elements cause together equally between them, and would add up to the first part if second order were exact.", "Orbital moments are means over a site's atoms, projected on orthogonalised (Löwdin) atomic orbitals, in second variation, and positive where parallel to the atom's spin.", "The anisotropy field 2|K|/M would be 1.97 T and the hardness 1.40, but no field, magnetic hardness or energy product is given as a value, since K's sign isn't settled.", "The dipolar part is summed over the spin density of the run without spin–orbit coupling. It leaves out each atom's field on itself, taking an atom to be all the points that lie nearest to it. With touching spheres as the atoms, it would be +0.001 meV per magnetic atom, in place of +0.000.", "In its projected form, r²SCAN sees the spin density only along the direction that is being tested, so a tilt of the spins away from that direction has no exchange field.", "The finest k-mesh has 256 points, with a smearing of 0.05 eV. The directions are compared by their free energies at that smearing. The PAW data and the cutoff, of 363 eV, are the defaults of the DFT code.", "The remaining notes are on the crystal's structure and ground state.", "The magnetic order is undecided, since the lowest states are too close to rank with confidence.", "The gap depends on the order: in r²SCAN and on the same k-points, another state, with opposed spins and no net moment, has a gap that is 0.10 eV wider."]}, "run_times": {"this_property": ["r²SCAN single point (14 atoms, 32 k-points, spin-polarised): 6 s on 16 vCPUs (Intel Xeon).", "NumPy and SciPy, dipolar sum over the spin density: 4 s on 16 vCPUs (Intel Xeon).", "r²SCAN single point with force-theorem magnetic anisotropy, continued from the converged state, 2 runs (14 atoms, 32 k-points, spin-polarised): 11 s and 29 s (256-point k-mesh for the non-self-consistent bands) on 16 vCPUs (Intel Xeon).", "r²SCAN+SOC single point, 3 runs (14 atoms, 256 k-points, non-collinear): 35 to 37 s each on 16 vCPUs (Intel Xeon), summing to 1.8 min.", "Together these used 42 vCPU-minutes."]}}